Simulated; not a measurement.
{"formula": "BiHfSbO6", "space_group": "P-31c", "property": "surface energy and band edges", "of": {"face": "(1 0 -1 0)", "termination": "Sb (out of HfSb), with half a plane of O at 0.12 Å, half a plane of O at 1.38 Å, Hf (out of HfSb) at 1.56 Å and Bi2O4 at 3.12 Å beneath it as cut"}, "method": {"name": "r²SCAN on a slab, with HSE06 for the band edges that are marked so", "program": "dft", "known_error": "In our tests on ten faces, ionisation energies were on average 0.4 eV off in HSE06 and 0.8 in r²SCAN, and up to 1.1 and 1.7 too low (MgO), and seven faces' affinities 0.3 and 0.4 eV off on average, and up to 0.9 and 1.2; the surface energy is untested."}, "notes": ["The band edges are the crystal's own, and leave out the face's states in the gap.", "The cut isn't flat, but goes round some atoms.", "The cut breaks 7.5 Bi–O (2.40 Å) and 7.5 Sb–O (1.99 Å) bonds per nm², for the two new faces together.", "The slab is bare and stoichiometric. A learned potential (PET-OMat) chose its cut and starting positions, from which r²SCAN relaxed it, with its middle held. A reconstruction may have been missed.", "The remaining notes are on the crystal's structure and ground state.", "With spin–orbit coupling a gap in r²SCAN is usually too narrow, so it needn't be nearer the real one than the gap without."], "structure": {"cell": {"a": 5.406, "c": 9.839}, "sites": [["Bi", "2b", 0, 0, 0], ["Hf", "2c", "1/3", "2/3", 0.25], ["Sb", "2d", "2/3", "1/3", 0.25], ["O", "12i", 0.0133, 0.3714, 0.6392]], "relaxed_in": "r²SCAN", "starting_structure": "a calculated one from the Alexandria database", "slab": {"atoms": 90, "thickness_A": 23.4, "surface_cell": {"a": 5.41, "b": 9.84, "gamma": 90.0}}}, "values": {"surface_energy_J_per_m2": 1.27, "ionisation_energy_eV": 5.87, "electron_affinity_eV": 3.15, "ionisation_energy_hse06_eV": 6.32, "electron_affinity_hse06_eV": 2.83, "gap_at_face_eV": 1.48, "empty_surface_states_below_conduction_bottom_eV": 1.24, "tensile_surface_stress_averaged_over_directions_N_per_m": -1.3, "outer_atoms_move_out_from_slab_middle_A": {"Sb": -0.28}}, "ground_state": {"method": "r²SCAN", "program": "dft", "energy_above_hull_meV_per_atom": 78, "magnetic_order": "none"}, "notes_on_the_results": {"notes": ["The values leave out spin–orbit coupling, which takes the crystal's gap from 2.72 to 2.41 eV, and can move both band edges.", "Another cut of this face gives 1.24 J/m².", "The remaining notes are on the crystal's structure and ground state.", "Without spin–orbit coupling, a wide gap in r²SCAN of an oxide of Bi is typically within about 10% of the measured edge of absorption."]}, "run_times": {"this_property": ["The learned potential PET-OMat, first guess at the structure, which DFT may not use (18 atoms): 10 s on 4 vCPUs (AMD EPYC).", "The learned potential PET-OMat, screening and relaxations of candidate slabs, 3 runs (at most 128 atoms): from 78 s (1 face) to 9.2 min (13 faces) on 16 vCPUs, summing to 13 min.", "r²SCAN relaxation in a fixed cell, 8 runs (6 k-points, cell with vacuum): from 18 s (54 atoms, 8 steps) to 2.2 min (108 atoms, 6 steps) on 16 vCPUs, summing to 10 min.", "r²SCAN single point, 13 runs: from 12 s (54 atoms, 6 k-points, cell with vacuum) to 2.4 min (108 atoms, 8 k-points, cell with vacuum) on 16 vCPUs, summing to 10 min.", "r²SCAN single point, 2 runs (18 atoms): 30 s (64 k-points) and 42 s (72 k-points) on 4 vCPUs (Intel Xeon).", "r²SCAN single point with band energies, 4 runs (bands at 22 k-points, cell with vacuum): from 72 s (90 atoms, 12 k-points) to 3.8 min (108 atoms, 12 k-points) on 16 vCPUs, summing to 11 min.", "r²SCAN single point with band energies, 2 runs (18 atoms, 48 k-points, bands at 1 k-point): 18 s each on 4 vCPUs (Intel Xeon).", "HSE06 single point with band energies (18 atoms, 48 k-points, bands at 1 k-point): 15 s on 16 vCPUs (AMD EPYC).", "HSE06 single point, 4 runs (cell with vacuum): from 2.9 min (72 atoms, 3 k-points) to 3.8 min (72 atoms, 6 k-points) on 16 vCPUs (Intel Xeon), summing to 14 min.", "Together these used 16 vCPU-hours.", "These runs were for 4 cuts of its faces together."]}}